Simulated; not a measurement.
{"formula": "YMg3Zn8", "space_group": "P3m1", "property": "Bader charges", "method": {"name": "r²SCAN, with Bader's analysis of the density", "program": "our DFT code", "known_error": "In our tests on over 100 crystals, our DFT code's and VASP's mean charges of an element differed by 0.01 e in the median, and by about 0.3 e at most, in perchlorates, where our DFT code's match a calculation with all the electrons."}, "notes": ["Sites are numbered by element in the order of the structure's list, and are given only where an element's atoms differ by 0.05 e or more.", "A Bader charge is not an oxidation state: in a salt it's usually smaller, and in an alloy it also counts how the atoms share the space.", "Our own script averages the atoms' charges, and gives any maximum of the density on a bond between two like atoms of a non-metal or metalloid to those atoms.", "Electrons between the atoms, as in an electride, count as an atom's unless the density has a maximum there."], "structure": {"cell": {"a": 5.199, "c": 8.613}, "sites": [["Y", "1a", 0, 0, 0], ["Mg", "1a", 0, 0, 0.3768], ["Mg", "1b", "1/3", "2/3", 0.4975], ["Mg", "1b", "1/3", "2/3", 0.8621], ["Zn", "1c", "2/3", "1/3", 0.4449], ["Zn", "1c", "2/3", "1/3", 0.9391], ["Zn", "3d", 0.4979, 0.5021, 0.1962], ["Zn", "3d", 0.8364, 0.1636, 0.6843]], "relaxed_in": "r²SCAN", "starting_structure": "a calculated one from the Alexandria database"}, "values": {"mean_charges_e": {"Y": 1.48, "Mg": 1.53, "Zn": -0.76}, "charges_of_unlike_sites_e": {"Zn1": -0.82, "Zn2": -0.9, "Zn3": -0.7, "Zn4": -0.75}, "mean_basin_volumes_Å3": {"Y": 16.3, "Mg": 6.9, "Zn": 20.6}}, "ground_state": {"method": "r²SCAN", "program": "our DFT code", "energy_above_hull_meV_per_atom": 16, "magnetic_order": "none"}, "run_times": {"this_property": ["Our DFT code, r²SCAN single point with Bader charges (12 atoms, 450 k-points): 47 s on 4 vCPUs (AMD EPYC)."]}}